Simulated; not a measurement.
{"formula": "MgZrCoRh", "space_group": "P4mm", "property": "electric field gradients and quadrupole couplings", "method": {"name": "r²SCAN", "program": "dft", "known_error": "In our tests on 74 crystals, none a known magnet or with a U, 83 quadrupole couplings lay typically 10% from the measured ones, but small ones can be far off, and in four salts with nearly degenerate d orbitals Fe's Mössbauer splittings were mostly 1.6 to 3 times too large."}, "notes": ["The gradients are for atoms at rest. Vzz is the tensor's principal value of largest size. A coupling is the size of eQVzz/h, for the isotope's tabulated quadrupole moment Q (Stone, IAEA, INDC(NDS)-0833, 2021).", "The gradients are those of the magnetic state, whose order, uneven filling of the orbitals or slight distortion can give a site a gradient or an asymmetry that the structure's symmetry forbids. Where it makes a site's atoms differ, the largest is given. An NQR line leaves out the hyperfine field of that order, which would split it.", "The remaining notes are on the crystal's structure and ground state.", "r²SCAN puts the magnetic metals Cr, Fe and Co too low in energy beside many of their compounds, so one that has been made can seem unstable, most of all where that element is among its competing phases.", "r²SCAN can give a metal moments that are too large, or that the real one lacks, and can choose the wrong order."], "caution": "Some of these results are doubtful; see the notes after them.", "values": {"sites": {"Mg": {"Vzz_1e21_V_per_m2": -0.05, "asymmetry": 0.0, "isotope": "25Mg", "quadrupole_coupling_size_MHz": 0.232, "highest_NQR_line_MHz": 0.07}, "Zr": {"Vzz_1e21_V_per_m2": 2.31, "asymmetry": 0.0, "isotope": "91Zr", "quadrupole_coupling_size_MHz": 9.84, "highest_NQR_line_MHz": 2.95}, "Co": {"Vzz_1e21_V_per_m2": -1.55, "asymmetry": 0.0, "Vzz_axis": "along c", "isotope": "59Co", "quadrupole_coupling_size_MHz": 15.8, "highest_NQR_line_MHz": 3.38}, "Rh": {"Vzz_1e21_V_per_m2": -4.26, "asymmetry": 0.0}}}, "structure": {"cell": {"a": 3.202, "c": 6.175}, "sites": [["Mg", "1a", 0, 0, 0], ["Zr", "1a", 0, 0, 0.4899], ["Co", "1b", 0.5, 0.5, 0.2507], ["Rh", "1b", 0.5, 0.5, 0.7446]], "relaxed_in": "r²SCAN", "starting_structure": "a calculated one from the Alexandria database"}, "ground_state": {"method": "r²SCAN", "program": "dft", "energy_above_hull_meV_per_atom": 76, "magnetic_order": "antiferromagnetic"}, "notes_on_the_results": {"notes": ["By Löwdin's projections, Co's d orbitals hold 7.94 electrons, and dxy + dx²−y² − (dxz + dyz)/2 − dz² is −0.01, with z along the axis of Vzz. These counts move charge from anions to cations, so they compare only between sites with like neighbours, and to about 0.03 electron. A positive imbalance makes Vzz more positive, but uneven p orbitals, which aren't counted, often outweigh it.", "At Mg, Zr and Rh, a coarser mesh of k-points may change the gradient by up to a quarter, or by 0.04 × 10²¹ V/m² where it is small."]}, "run_times": {"this_property": ["r²SCAN single point with electric field gradients, 2 runs (8 atoms, spin-polarised): 21 s (1,452 k-points) and 82 s (3,240 k-points) on 16 vCPUs.", "r²SCAN single point (8 atoms, 1,734 k-points, spin-polarised): 97 s on 16 vCPUs (Intel Xeon).", "Together these used 53 vCPU-minutes."]}}